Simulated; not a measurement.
{"formula": "Al9CrO12(BO3)2", "space_group": "P1", "property": "band gap and magnetic moments under pressure", "method": {"name": "r²SCAN+U (U = 1 eV on Cr), from cells of slightly less and more volume with the shape and atoms relaxed, at 0 K", "program": "dft", "known_error": "In our tests of r²SCAN on nine mostly stiff crystals without moments, the gap's dE/d ln V was on average 1.0 eV from the measured one and its dE/dP 7 meV per GPa, though a soft crystal's error per GPa can be many times that, and those tests say nothing of a magnet's slopes."}, "notes": ["The remaining notes are on the crystal's structure and ground state.", "In our tests on oxides, the gap in r²SCAN with a U missed measured ones by 0.5 eV on average, and was about as often too wide as too narrow.", "r²SCAN+U can choose the wrong magnetic order, or give one to a crystal that really has none."], "caution": "The crystal's structure or ground state is in some doubt; see the notes after the results.", "structure": {"cell": {"a": 5.722, "b": 7.715, "c": 8.049, "alpha": 90.11, "beta": 110.69, "gamma": 90.12}, "sites": [["Al", "1a", 0, 0, 0], ["Al", "1a", 0.0391, 0.3507, 0.0849], ["Al", "1a", 0.1074, 0.1831, 0.7199], ["Al", "1a", 0.1812, -0.0037, 0.3721], ["Al", "1a", 0.2913, 0.5009, 0.6008], ["Al", "1a", 0.3728, 0.6835, 0.2575], ["Al", "1a", 0.4436, 0.8495, 0.8956], ["Al", "1a", 0.4829, 0.5019, 0.9784], ["Al", "1a", 0.8755, 0.6831, 0.2549], ["Cr", "1a", 0.6043, 0.185, 0.7192], ["B", "1a", 0.7256, 0.9594, 0.4553], ["B", "1a", 0.7537, 0.4642, 0.518], ["O", "1a", 0.0746, 0.8169, 0.1517], ["O", "1a", 0.093, 0.1468, 0.1933], ["O", "1a", 0.1915, 0.9834, 0.8703], ["O", "1a", 0.192, 0.6108, 0.3965], ["O", "1a", 0.2718, 0.1091, 0.5745], ["O", "1a", 0.293, 0.4842, 0.1098], ["O", "1a", 0.3846, 0.6472, 0.7839], ["O", "1a", 0.3991, 0.3193, 0.8266], ["O", "1a", 0.4828, 0.8976, 0.3929], ["O", "1a", 0.5483, 0.7455, 0.1052], ["O", "1a", 0.5729, 0.404, 0.5813], ["O", "1a", 0.6797, 0.9769, 0.8738], ["O", "1a", 0.6931, 0.591, 0.3936], ["O", "1a", 0.7946, 0.0866, 0.5797], ["O", "1a", 0.8058, 0.4834, 0.1051], ["O", "1a", 0.8991, 0.8954, 0.3879], ["O", "1a", 0.9439, 0.2473, 0.8753], ["O", "1a", 0.9935, 0.3991, 0.5836]], "relaxed_in": "r²SCAN+U (U = 1 eV on Cr)", "starting_structure": "a calculated one from the Materials Project"}, "values": {"gap_slope_with_pressure_meV_per_GPa": 24.0, "gap_slope_with_log_volume_eV": -4.1, "least_direct_gap_slope_with_log_volume_eV": -4.09, "log_moment_slope_with_log_volume": 0.1, "hydrostatic_bulk_modulus_GPa": 171}, "ground_state": {"method": "r²SCAN+U", "program": "dft", "energy_above_hull_meV_per_atom": 7, "band_gap_eV": 3.98, "magnetic_order": "ferromagnetic", "kind_of_order_is_decided_in_this_method": false}, "notes_on_the_results": {"notes": ["With 2% less and more volume (steps of 0.02 in ln V), and the shape and atoms relaxed, in the same magnetic order, the pressure changes by +3.55 and −3.30 GPa, which is a bulk modulus of 171 GPa. Each 1% of volume changes a by 0.23%, b by 0.33% and c by 0.41%, and the angles too.", "The r²SCAN+U gap changes by +81 meV when squeezed and by −83 meV when stretched, so dE/d ln V is −4.10 eV and dE/dP is 24.0 meV per GPa.", "The gap stays direct, so the least direct gap has nearly the same slope.", "The integral of the spin density's size, which is 0.11 μB per atom, changes by −0.20% when squeezed and by +0.22% when stretched, so d ln m/d ln V is 0.10. The net moment doesn't change.", "The remaining notes are on the crystal's structure and ground state.", "The magnetic order is undecided, since the lowest states are too close to rank with confidence.", "The gap depends on the order: in r²SCAN+U and on the same k-points, another state, with opposed spins and no net moment, has a gap that is 0.10 eV wider."]}, "run_times": {"this_property": ["r²SCAN+U relaxation in a fixed cell, 9 runs (30 atoms, 144 k-points, spin-polarised): from 97 s (3 steps) to 3.5 min (5 steps) on 16 vCPUs (AMD EPYC), summing to 23 min.", "r²SCAN+U single point with band energies, 3 runs (30 atoms, 144 k-points, bands at 68 k-points, spin-polarised): 63 to 85 s each on 16 vCPUs (AMD EPYC), summing to 3.6 min.", "Together these used 7.0 vCPU-hours."]}}